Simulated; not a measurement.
{"formula": "KTaO3", "space_group": "Pm-3m", "property": "the elastic constants, and the bulk, shear and Young's moduli", "method": {"name": "small strains, starting from the crystal as relaxed in revTPSS", "program": "VASP 6.6.1", "run_in": "revTPSS", "as_run": ["VASP strained the relaxed crystal, in revTPSS."], "in_general": "The cell is strained slightly along each independent direction, its atoms are relaxed, and the elastic constants are read from the stresses, in the ground state's own method and magnetic order. The moduli are Hill's means for a dense polycrystal at 0 K. They say how a perfect crystal gives at first, and nothing of when it yields or breaks. Our DFT code, VASP or ABINIT gives the forces and stresses, and our own scripts fit the constants to them. Outside our DFT code they also relax the atoms, and they correct VASP's stress for its cutoff."}, "notes": ["VASP strained the relaxed crystal, in revTPSS."], "values": {"bulk_modulus_in_GPa": 200, "shear_modulus_in_GPa": 129, "Young's_modulus_in_GPa": 318}, "structure": {"cell": {"a": 4.003}, "sites": [["K", "1a", 0, 0, 0], ["Ta", "1b", 0.5, 0.5, 0.5], ["O", "3c", 0, 0.5, 0.5]], "relaxed_in": "revTPSS", "starting_structure": "a measured one from the Crystallography Open Database"}, "notes_on_the_results": {"notes": ["Elastic constants in GPa (atoms relaxed under strains of about 1%): C₁₁ = 448, C₁₂ = 76.0, C₄₄ = 100.", "A polycrystal, by Hill's mean: bulk modulus 200 GPa, shear modulus 129 GPa, Young's modulus 318 GPa, Poisson's ratio 0.23."]}, "run_times": {"this_calculation": ["The learned potential PET-OMat, finite-difference Hessian to precondition DFT's relaxation, 2 runs (5 atoms): 1 s each on 4 vCPUs (AMD EPYC).", "VASP, revTPSS relaxation in a fixed cell for the elastic constants, 2 runs (5 atoms, 7×7×7 k-mesh, 1 step): 43 to 45 s each on 4 vCPUs (Intel Xeon).", "Together these used 6.0 vCPU-minutes."]}}